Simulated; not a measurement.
{"series": "Mg on Si's site in β-Si3N4, at each charge, as a scatterer of heat", "what_changes": "the charge", "about": "These values are gathered from the members' own records, and the series may have further members that aren't given here. A pair of members is compared in the methods that have both. The methods disagree on it if two put it in opposite orders, each by more than any stated margin, and it's otherwise too close to tell if one is within that margin. Signs are counted likewise. A percentage is null where the mean size is within the margin. Agreement between methods doesn't show that they're right.", "quantities": [{"quantity": "the thermal resistivity that 1e20 defects per cm³ add at 300 K, in m K/kW", "methods_and_checks": ["Each value is from VASP's force constants in that method, our T-matrix for one defect, and phono3py's Boltzmann equation, with our own sum over the three lowest branches. HSE06 and PBEsol take part of their force constants from r²SCAN, so the three aren't independent. Scattering by free carriers is left out, and for dopants that give them the measured added resistivity is typically four times r²SCAN's. For other impurities r²SCAN's is typically off by a factor of 1.6, either way. Both missed our pass mark of 1.5. Defects nearly always lower the conductivity, so the tally of signs says little here."], "members": [{"member": "a charge of 0", "note": "It's rough in r²SCAN and HSE06, for a reason that its own record gives. Our conductivity of pure β-Si3N4 is 1.5 to 2 times the measured one.", "r²SCAN": 7.66, "HSE06": 8.41}, {"member": "a charge of −2", "note": "Our conductivity of pure β-Si3N4 is 1.5 to 2 times the measured one.", "r²SCAN": 4.24, "HSE06": 4.31, "PBEsol": 5.31}], "agreement": {"all methods": {"on_each_member's_sign": {"agree": 2, "disagree": 0}, "on_each_pair's_order": {"agree": 1, "disagree": 0}}, "HSE06 against r²SCAN": {"on_each_member's_sign": {"agree": 2, "disagree": 0}, "on_each_pair's_order": {"agree": 1, "disagree": 0}, "mean_difference": 0.41, "mean_absolute_difference_as_percent_of_the_mean_size": 6.9, "mean_absolute_difference_in_changes_between_members_as_percent_of_their_mean_size": 19.9}}}, {"quantity": "the fall in the conductivity, as a mean over directions, at 300 K with 1e20 defects per cm³, in per cent", "methods_and_checks": ["Each value is from VASP's force constants in that method, our T-matrix for one defect, and phono3py's Boltzmann equation, with our own sum over the three lowest branches. HSE06 and PBEsol take part of their force constants from r²SCAN, so the three aren't independent. Scattering by free carriers is left out, and for dopants that give them the measured added resistivity is typically four times r²SCAN's. For other impurities r²SCAN's is typically off by a factor of 1.6, either way. Both missed our pass mark of 1.5. Defects nearly always lower the conductivity, so the tally of signs says little here."], "members": [{"member": "a charge of 0", "note": "It's rough in r²SCAN and HSE06, for a reason that its own record gives. Our conductivity of pure β-Si3N4 is 1.5 to 2 times the measured one.", "r²SCAN": 61.4, "HSE06": 63.6}, {"member": "a charge of −2", "note": "Our conductivity of pure β-Si3N4 is 1.5 to 2 times the measured one.", "r²SCAN": 46.9, "HSE06": 47.2, "PBEsol": 46.6}], "agreement": {"margin": 1.0, "all methods": {"on_each_member's_sign": {"agree": 2, "disagree": 0}, "on_each_pair's_order": {"agree": 1, "disagree": 0}}, "HSE06 against r²SCAN": {"on_each_member's_sign": {"agree": 2, "disagree": 0}, "on_each_pair's_order": {"agree": 1, "disagree": 0}, "mean_difference": 1.25, "mean_absolute_difference_as_percent_of_the_mean_size": 2.3, "mean_absolute_difference_in_changes_between_members_as_percent_of_their_mean_size": 13.1}}}, {"quantity": "the guest's mean stiffness against being moved alone, as a change in per cent from that of the atom that it replaces", "methods_and_checks": ["Each value is from VASP's force constants in that method, our T-matrix for one defect, and phono3py's Boltzmann equation, with our own sum over the three lowest branches. HSE06 and PBEsol take part of their force constants from r²SCAN, so the three aren't independent. Scattering by free carriers is left out, and for dopants that give them the measured added resistivity is typically four times r²SCAN's. For other impurities r²SCAN's is typically off by a factor of 1.6, either way. Both missed our pass mark of 1.5."], "members": [{"member": "a charge of 0", "note": "It's rough in r²SCAN and HSE06, for a reason that its own record gives. Our conductivity of pure β-Si3N4 is 1.5 to 2 times the measured one.", "r²SCAN": -53.0, "HSE06": -52.0}, {"member": "a charge of −2", "note": "Our conductivity of pure β-Si3N4 is 1.5 to 2 times the measured one.", "r²SCAN": -49.0, "HSE06": -50.0, "PBEsol": -50.0}], "agreement": {"margin": 2.0, "all methods": {"on_each_member's_sign": {"agree": 2, "disagree": 0}, "on_each_pair's_order": {"agree": 0, "disagree": 0, "too_close_to_tell": 1}}, "HSE06 against r²SCAN": {"on_each_member's_sign": {"agree": 2, "disagree": 0}, "on_each_pair's_order": {"agree": 0, "disagree": 0, "too_close_to_tell": 1}, "mean_difference": 0.0, "mean_absolute_difference_as_percent_of_the_mean_size": 2.0, "mean_absolute_difference_in_changes_between_members_as_percent_of_their_mean_size": 50.0}}}]}